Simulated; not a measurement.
{"formula": "MoNiP", "space_group": "Pnma", "property": "Bader charges", "method": {"name": "r²SCAN, with Bader's analysis of the density", "program": "our DFT code", "known_error": "In our tests on over 100 crystals, our DFT code's and VASP's mean charges of an element differed by 0.01 e in the median, and by about 0.3 e at most, in perchlorates, where our DFT code's match a calculation with all the electrons."}, "notes": ["A Bader charge is not an oxidation state: in a salt it's usually smaller, and in an alloy it also counts how the atoms share the space.", "Our own script averages the atoms' charges, and gives any maximum of the density on a bond between two like atoms of a non-metal or metalloid to those atoms.", "Electrons between the atoms, as in an electride, count as an atom's unless the density has a maximum there."], "values": {"mean_charges_e": {"Mo": 0.82, "Ni": 0.0, "P": -0.82}, "mean_basin_volumes_Å3": {"Mo": 13.1, "Ni": 10.0, "P": 13.4}}, "structure": {"cell": {"a": 5.755, "b": 3.623, "c": 6.989}, "sites": [["Mo", "4c", 0.0269, 0.25, 0.1725], ["Ni", "4c", 0.138, 0.25, 0.565], ["P", "4c", 0.2576, 0.25, 0.8813]], "relaxed_in": "r²SCAN", "starting_structure": "a calculated one from the Open Quantum Materials Database"}, "ground_state": {"method": "r²SCAN", "program": "our DFT code", "energy_above_hull_meV_per_atom": 33, "magnetic_order": "none"}, "notes_on_the_results": {"notes": ["The remaining notes are on the crystal's structure and ground state.", "The crystal lies 33 meV per atom above another structure of this formula, a measured one (COD 9013392) in space group P-62m."]}, "run_times": {"this_property": ["Our DFT code, r²SCAN single point with Bader charges (12 atoms, 600 k-points): 52 s on 4 vCPUs (AMD EPYC)."]}}